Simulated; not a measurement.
{"formula": "Na2CoF4", "space_group": "Pbam", "property": "relaxed structure and formation energy", "method": {"name": "r²SCAN+U (U = 2.3 eV on Co)", "program": "dft", "known_error": "On oxides and halides with a U in our tests, it missed measured formation enthalpies by 0.03 eV per atom and volumes by 1% on average. Its competing phases and elements may have used any of our builds. Put on one zero, their energies agreed within 0.13 meV per atom in nine of ten, but about one magnetic run in fifty ended in another state."}, "notes": ["A learned potential took the relaxation's first steps, and DFT finished it. No distortion of lower symmetry was looked for, except any that an order of spins or orbitals brings, so the crystal may be unstable against one.", "The hull is built from a list of measured and predicted phases of these elements, in the same method. Most of those were relaxed by a learned potential and then loosely by DFT, which in a few left the potential's cell as it was.", "The energies of the metals with a U, and of O₂, F₂ and Cl₂, each have a shift that is fitted to measured formation enthalpies.", "In our tests on fluorides of Cr and Co, the method favoured the metal's higher valence by about 0.2 eV per metal atom, which bears on the energy above the hull.", "A label such as F1 counts that element's sites, in the structure's order.", "The formation energy is relative to bcc Na, Co's fitted energy and F₂'s fitted energy.", "Our list of phases has no other structure of this formula, so none was compared.", "In our tests on five chlorides and bromides, the gap in r²SCAN with a U was up to 1.5 eV too narrow. We have tested no fluoride, whose gap may be several eV too narrow.", "r²SCAN+U can choose the wrong magnetic order, or give one to a crystal that really has none."], "caution": "Some of these results are doubtful; see the notes after them.", "values": {"formation_energy_eV_per_atom": -2.731, "energy_above_hull_meV_per_atom": 0, "band_gap_eV": 3.92, "gap_is_direct": true, "least_direct_gap_eV": 3.92, "density_g_per_cm3": 3.57, "volume_Å3_per_atom": 12.01, "magnetic_order": "antiferromagnetic", "kind_of_order_is_decided_in_this_method": false, "net_moment_μB_per_formula_unit": 0.0, "dimensions_of_bonding": 3, "is_polar": false, "nearest_neighbours_Å": {"Co–F": 2.0, "Na–F": 2.28}, "neighbours": {"Na": "7 F (6 at 2.28 to 2.40 and 1 at 2.76 Å)", "Co": "6 F (2 at 2.00 and 4 at 2.09 Å) [CoF₆ octahedron, angles 80 to 100°]", "F1": "2 Co at 2.09 Å and 3 Na (1 at 2.29, 1 at 2.40 and 1 at 2.76 Å)", "F2": "1 Co at 2.00 Å and 4 Na (2 at 2.28 and 2 at 2.29 Å)"}, "shortest_distances_of_other_pairs_Å": {"Na–Na": 3.07, "Co–Co": 3.19, "Na–Co": 3.35}, "lowest_mixture_of_other_formulas": [{"formula": "NaCoF3", "space_group": "Pnma", "share_of_atoms": 0.714, "formation_energy_eV_per_atom": -2.63, "structure_is_from": "the Materials Project"}, {"formula": "NaF", "space_group": "Fm-3m", "share_of_atoms": 0.286, "formation_energy_eV_per_atom": -2.962, "structure_is_from": "the Materials Project"}], "energy_above_that_mixture_meV_per_atom": -5}, "structure": {"cell": {"a": 5.561, "b": 9.491, "c": 3.185}, "sites": [["Na", "4g", 0.0696, 0.319, 0], ["Co", "2b", 0, 0, 0.5], ["F", "4g", 0.2304, 0.0436, 0], ["F", "4h", 0.1369, 0.8051, 0.5]], "relaxed_in": "r²SCAN+U (U = 2.3 eV on Co)", "before_relaxation": {"source": "a guess, made by putting other elements into another crystal's structure, and relaxing or resizing it with learned potentials", "space_group": "Pbam", "cell": {"a": 5.532, "b": 9.507, "c": 3.154}, "sites": [["Na", "4g", 0.0728, 0.3194, 0], ["Co", "2b", 0, 0, 0.5], ["F", "4g", 0.2324, 0.0451, 0], ["F", "4h", 0.1322, 0.806, 0.5]]}}, "notes_on_the_results": {"notes": ["Through its 7 F, Na shares faces with 2 Na, edges with 3 Na and 4 Co, and corners with 6 Na and 2 Co. Through its 6 F, Co shares edges with 8 Na and 2 Co, and corners with 4 Na.", "The relaxed crystal is itself among the listed phases, one built by analogy with a form of Na₂CuF₄.", "The magnetic order is undecided, since the lowest states are too close to rank with confidence.", "Occupations of the d shells' natural orbitals, out of 1 for each spin, with U = 2.3 eV on Co: Co, majority 1.00 × 5 and minority 1.00 × 2, 0.10, 0.08, 0.03.", "The electrons with a U may settle in several states, and this is the lowest that a search found in this cell.", "The band gap is direct, at the zone-boundary point k = (0, 0, 0.5). Here k is in the reciprocal axes of the conventional cell."]}, "run_times": {"relaxation_and_ground_state": ["The learned potential PET-OMat, first guess at the structure, which DFT may not use (14 atoms): 13 s on 4 vCPUs (AMD EPYC).", "r²SCAN+U single point, 17 runs: from 6 s (14 atoms, 36 k-points, light settings) to 33 s (28 atoms, 3×3×3 k-mesh, spin-polarised, light settings) on 4 vCPUs (Intel Xeon), summing to 5.5 min.", "r²SCAN+U single point, 3 runs (spin-polarised): from 11 s (56 atoms, 10 k-points, light settings) to 35 s (14 atoms, 216 k-points) on 16 vCPUs, summing to 59 s.", "r²SCAN+U search for the lowest filling of the orbitals, 2 runs (14 atoms, 20 k-points, spin-polarised, light settings): 18 s to 4.7 min each on 4 vCPUs (Intel Xeon).", "r²SCAN+U relaxation (14 atoms, 60 k-points, spin-polarised, 5 steps): 11 s on 16 vCPUs (Intel Xeon).", "r²SCAN+U single point with band energies, 2 runs (14 atoms, 216 k-points, spin-polarised): 11 s (bands at 134 k-points) and 17 s (bands at 17 k-points) on 16 vCPUs.", "Together these used 69 vCPU-minutes."]}}